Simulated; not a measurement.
{"formula": "FeCoB", "space_group": "Pnma", "property": "relaxed structure and formation energy", "method": {"name": "r²SCAN", "program": "dft", "known_error": "On magnetic metals in our tests, it missed measured formation enthalpies by 0.08 eV per atom and volumes by 2% on average. Its competing phases and elements may have used one too. Put on one zero, their energies agreed within 0.13 meV per atom in nine of ten, but about one magnetic run in fifty ended in another state."}, "notes": ["A learned potential took the relaxation's first steps, and DFT finished it. No distortion of lower symmetry was looked for, except any that an order of spins or orbitals brings, so the crystal may be unstable against one.", "The hull is built from a list of measured and predicted phases of these elements, in the same method. Most of those were relaxed by a learned potential and then loosely by DFT, which in a few left the potential's cell as it was.", "In our tests the cohesive energies of 22 transition metals missed by 0.4 eV per atom on average, and a compound carries its elements' errors in proportion.", "The states at the Fermi level are averaged over about 0.1 eV.", "r²SCAN puts the magnetic metals Cr, Fe and Co too low in energy beside many of their compounds, so one that has been made can seem unstable, most of all where that element is among its competing phases. In our tests, the formation energies of CoSb, Co₂P, Zr₂Co, HfCo₂, FeGe, FeSi and Cr₃Si lay about 0.1 to 0.2 eV per atom above measured ones, but those of Pt's alloys with Cr or Fe (CrPt₃, FePt, FePt₃ and Fe₃Pt) lay about as far below.", "r²SCAN can give a metal moments that are too large, or that the real one lacks, and can choose the wrong order."], "values": {"formation_energy_eV_per_atom": -0.197, "energy_above_hull_meV_per_atom": 61, "cohesive_energy_eV_per_atom": 5.39, "band_gap_eV": 0.0, "states_at_fermi_level_per_eV_per_atom": 0.42, "unenhanced_sommerfeld_coefficient_mJ_per_K2_per_mol_of_atoms": 1.0, "density_g_per_cm3": 7.68, "volume_Å3_per_atom": 9.05, "magnetic_order": "ferromagnetic", "kind_of_order_is_decided_in_this_method": true, "net_moment_μB_per_formula_unit": 3.54, "dimensions_of_bonding": 3, "is_polar": false, "nearest_neighbours_Å": {"Co–B": 2.04, "Fe–B": 2.28}, "neighbours": {"Fe": "5 B (2 at 2.28, 2 at 2.29 and 1 at 2.36 Å), 6 Co (2 at 2.46, 3 at 2.50 and 1 at 2.54 Å) and 4 Fe (2 at 2.77 and 2 at 2.84 Å)", "Co": "4 B (2 at 2.04, 1 at 2.07 and 1 at 2.09 Å), 2 Co at 2.43 Å and 6 Fe (2 at 2.46, 3 at 2.50 and 1 at 2.54 Å) [CoB₄ tetrahedron, angles 96 to 120°]", "B": "4 Co (2 at 2.04, 1 at 2.07 and 1 at 2.09 Å) and 5 Fe (2 at 2.28, 2 at 2.29 and 1 at 2.36 Å)"}, "lowest_mixture_of_other_formulas": [{"formula": "CoB", "space_group": "Pnma", "share_of_atoms": 0.4, "formation_energy_eV_per_atom": -0.287, "structure_is_from": "the Materials Project"}, {"formula": "Fe3B2", "space_group": "P4/mbm", "share_of_atoms": 0.333, "formation_energy_eV_per_atom": -0.254, "structure_is_from": "OQMD"}, {"formula": "FeCo", "space_group": "Pm-3m", "share_of_atoms": 0.267, "formation_energy_eV_per_atom": -0.219, "structure_is_from": "the Materials Project"}], "energy_above_that_mixture_meV_per_atom": 61}, "structure": {"cell": {"a": 5.367, "b": 3.189, "c": 6.348}, "sites": [["Fe", "4c", 0.0248, 0.25, 0.1771], ["Co", "4c", 0.1551, 0.25, 0.5614], ["B", "4c", 0.2748, 0.25, 0.8709]], "relaxed_in": "r²SCAN", "before_relaxation": {"source": "a calculated one from the Open Quantum Materials Database", "space_group": "Pnma", "cell": {"a": 5.433, "b": 3.148, "c": 6.315}, "sites": [["Fe", "4c", 0.0256, 0.25, 0.1705], ["Co", "4c", 0.1512, 0.25, 0.5612], ["B", "4c", 0.2714, 0.25, 0.8687]]}}, "notes_on_the_results": {"notes": ["The formation energy is relative to ferromagnetic bcc Fe, ferromagnetic fcc Co (lower in r²SCAN than its usual form) and α-rhombohedral B.", "Another structure of this formula, one from the Materials Project in space group Fmmm, lies 15 meV per atom below the crystal. That structure has a formation energy of −0.213 eV per atom and 8.8 Å³ per atom, and is listed with 6 atoms in its primitive cell. On its own mesh of k-points, that structure's gap is zero in r²SCAN."]}, "run_times": {"relaxation_and_ground_state": ["The learned potential PET-OMat, first guess at the structure, which DFT may not use (12 atoms): 11 s on 4 vCPUs (AMD EPYC).", "r²SCAN single point, 7 runs (12 atoms): from 12 s (360 k-points, light settings) to 48 s (360 k-points, spin-polarised, light settings) on 4 vCPUs (AMD EPYC), summing to 3.3 min.", "r²SCAN single point, 9 runs (spin-polarised): from 11 s (12 atoms, 360 k-points, light settings) to 29 s (12 atoms, 840 k-points) on 16 vCPUs (AMD EPYC), summing to 2.8 min.", "r²SCAN relaxation, 4 runs (spin-polarised): from 16 s (12 atoms, 360 k-points, 7 steps) to 38 s (24 atoms, 180 k-points, 7 steps) on 16 vCPUs (AMD EPYC), summing to 1.8 min.", "r²SCAN single point, 5 runs (spin-polarised, light settings): from 25 s (12 atoms, 360 k-points) to 82 s (24 atoms, 180 k-points) on 16 vCPUs (AMD EPYC), summing to 5.2 min.", "r²SCAN single point, 2 runs (12 atoms, 360 k-points, spin-polarised, light settings): 2.0 to 2.4 min each on 4 vCPUs (AMD EPYC).", "r²SCAN single point with band energies (12 atoms, 840 k-points, bands at 350 k-points, spin-polarised): 25 s on 16 vCPUs (AMD EPYC).", "Together these used 3.3 vCPU-hours."]}}